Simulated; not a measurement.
{"formula": "YPdBi", "space_group": "F-43m", "property": "Seebeck coefficient against doping and temperature", "of": {"carriers": "electrons"}, "method": {"name": "Boltzmann equation at a constant relaxation time, on HSE06's bands with spin–orbit coupling, as our own script fitted them to its levels and r²SCAN's", "program": "The DFT code and BoltzTraP2 26.3.1", "known_error": "In our tests on five undoped semimetals at 300 K, it had the wrong sign in two, and missed the measured coefficients by 8 to 79 μV/K, while it gave another, Fe₂VAl, a false gap of about 1 eV. In later tests with the DFT code on ScAs and WSi₂, whose bands overlap by over 1 eV, it had the right signs, and missed their small coefficients by up to 7 μV/K. In our tests on 16 doped crystals with gaps under 1 eV in r²SCAN, it missed 66 measured coefficients by 20 μV/K in the median, and nine in ten by under 70."}, "notes": ["BoltzTraP2 interpolated the bands from 205 k-points that symmetry leaves distinct, and misses further points near the edges by about 1 meV.", "In an intermetallic compound of a transition metal, HSE06 can make the gap far too wide.", "Each mass is that of one parabolic band with as many electrons and the same conductivity or Seebeck coefficient. Those are of the electrons alone, and count the undoped crystal's own among them.", "While one sign of carrier conducts, the coefficient depends on how the relaxation time changes with energy, and not on its length. The second set of values has scattering in proportion to the density of states, which in doped crystals missed measurements by more, nearly always falling short, and sometimes had the wrong sign.", "The highest power factor is sought among the dopings of 10¹⁷ to 10²¹ per cm³ that give the coefficient the carriers' own sign, and leave the Fermi level within 0.5 eV of the gap.", "Doping only moves the Fermi level in the static crystal's bands, which is crude at 10²¹ per cm³. Phonon drag and polarons are left out, and whether the crystal can be so doped or so heated isn't calculated.", "The remaining notes are on the crystal's structure and ground state.", "The ground state's two gaps alone don't show whether spin–orbit coupling has inverted the bands.", "Without spin–orbit coupling, the gap in r²SCAN of a compound of Pb, Bi or Po can be far wider than the real one, as it is in PbTe and Bi₂Te₃.", "With spin–orbit coupling a gap in r²SCAN is usually too narrow, unless the bands are inverted, so it needn't be nearer the real one than the gap without."], "caution": "Some of these results are doubtful; see the notes after them.", "structure": {"cell": {"a": 6.686}, "sites": [["Y", "4a", 0, 0, 0], ["Pd", "4c", 0.25, 0.25, 0.25], ["Bi", "4b", 0.5, 0.5, 0.5]], "relaxed_in": "r²SCAN", "starting_structure": "a calculated one from the Materials Project"}, "values": {"net_doping_per_cm3": [1e+18, 1e+19, 1e+20, 1e+21], "seebeck_coefficient_microvolt_per_K": {"300 K": [-24, -317, -197, -48], "600 K": [-7, -71, -237, -92], "900 K": [-20, -43, -192, -126]}, "seebeck_coefficient_with_scattering_by_density_of_states_microvolt_per_K": {"300 K": [224, 62, -169, -32], "600 K": [139, 140, -43, -63], "900 K": [109, 109, 62, -83]}, "conductivity_over_relaxation_time_1e18_per_ohm_m_s": {"300 K": [0.33, 0.59, 5.4, 60], "600 K": [2.5, 2.5, 6.1, 59], "900 K": [6.0, 6.0, 8.2, 58]}, "undoped_seebeck_coefficient_microvolt_per_K": {"300 K": 50, "600 K": 0, "900 K": -17}, "undoped_seebeck_coefficient_with_scattering_by_density_of_states_microvolt_per_K": {"300 K": 219, "600 K": 138, "900 K": 109}, "undoped_conductivity_over_relaxation_time_1e18_per_ohm_m_s": {"300 K": 0.35, "600 K": 2.5, "900 K": 6.0}, "undoped_carriers_of_each_sign_per_cm3": {"300 K": 2e+18, "600 K": 1.5e+19, "900 K": 3.9e+19}, "fermi_level_above_the_conduction_band_bottom_eV": {"300 K": [-0.09, -0.06, 0.01, 0.19], "600 K": [-0.14, -0.12, -0.03, 0.18], "900 K": [-0.17, -0.16, -0.08, 0.17]}, "conductivity_mass_in_electron_masses": {"300 K": [0.55, 0.54, 0.52, 0.47], "600 K": [0.5, 0.5, 0.49, 0.48], "900 K": [0.49, 0.49, 0.49, 0.49]}, "seebeck_mass_in_electron_masses": {"300 K": [2.1, 2.1, 2.0, 1.6], "600 K": [1.9, 1.9, 1.8, 1.6], "900 K": [1.7, 1.7, 1.7, 1.6]}, "highest_power_factor_over_relaxation_time_1e10_W_per_m_K2_s": {"300 K": 23, "600 K": 56, "900 K": 93}, "doping_at_that_power_factor_per_cm3": {"300 K": 2e+20, "600 K": 5e+20, "900 K": 8e+20}, "seebeck_coefficient_at_that_power_factor_microvolt_per_K": {"300 K": -145, "600 K": -140, "900 K": -139}, "gap_of_these_bands_eV": 0.12}, "ground_state": {"method": "r²SCAN", "program": "dft", "energy_above_hull_meV_per_atom": 0, "magnetic_order": "none"}, "notes_on_the_results": {"notes": ["The bands are r²SCAN's, corrected by a fit to HSE06's own levels at 55 k-points. Near the edges the fit misses a point that is left out of it by about 3 meV, on average.", "The bands have a gap of 0.12 eV, against a gap of 0.06 eV in r²SCAN with spin–orbit coupling. A narrow gap or an overlap can change much with the method, and these results with it.", "Within 0.3 eV of their bottom, the conduction bands have minima at X (3 valleys) and at Γ (one valley, 0.07 eV higher). Valleys with a barrier of under 15 meV between them count as one.", "The undoped crystal's own electrons and holes change the coefficient by 10 μV/K or more up to 10¹⁹ per cm³ at 300 K, up to 10²⁰ at 600 K and up to 10²⁰ at 900 K, and the second set's often at heavier doping and lower temperature too. Those values hang on the gap, and on giving electrons and holes the same relaxation time.", "The undoped values hang on the gap, and the coefficient above all on the assumption that electrons and holes have the same relaxation time. At 900 K the two sets disagree even in its sign, so the bands alone don't settle it."]}, "run_times": {"this_property": ["r²SCAN+SOC single point with band energies, 7 runs (3 atoms, 6×6×6 k-mesh): from 9 s (bands at 5 k-points) to 23 s (bands at 87 k-points) on 4 vCPUs (AMD EPYC), summing to 1.7 min.", "Gaussian-process model of a hybrid's correction to the bands, 3 runs: 1 to 2 s each on 4 vCPUs (AMD EPYC), summing to 5 s.", "HSE06+SOC single point with band energies, 2 runs (3 atoms, 5×5×5 k-mesh, light settings): 62 s (bands at 25 k-points) and 97 s (bands at 20 k-points) on 16 vCPUs (AMD EPYC).", "BoltzTraP2, band interpolation and Boltzmann transport (3 atoms, 10 bands, 205 irreducible k-points): 14 s on 4 vCPUs (AMD EPYC).", "BoltzTraP2, band interpolation and search for valleys (3 atoms, 10 bands, 205 irreducible k-points): 17 s on 4 vCPUs (AMD EPYC).", "Together these used 52 vCPU-minutes."]}}